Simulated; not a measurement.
{"formula": "ScRh3C", "space_group": "Pm-3m", "property": "phonon spectrum", "method": {"name": "harmonic phonons by finite displacements in r²SCAN", "program": "The DFT code for the forces and phonopy 4.13 for the interpolation, with our own scripts for the force constants and sums", "known_error": "In our tests on crystals that r²SCAN makes metals without moments, the entropy at 298 K was typically 2% from the measured one and at worst 13% too low (13 crystals), the highest optical frequency at Γ, without any longitudinal shift, typically 4% and at worst 14% (14), and the zone's boundary wasn't tested."}, "notes": ["The force constants are from frozen waves at 5 distinct wavevectors, on a superlattice that is at least 11 Å across.", "The electrons are smeared by 0.15 eV, which weakens any anomaly that comes from the Fermi surface.", "The sums over the modes are given whether or not the crystal survives to each temperature, and leave out anharmonicity, thermal expansion and the electrons' part.", "The k-points can move a metal's low modes far: in our tests a denser mesh raised one by half in one metal, and made a large imaginary one real in another.", "An instability that the Fermi surface causes between the calculated wavevectors could be missed, as could a weak one to a uniform strain.", "The Debye temperature is that of a Debye spectrum with the same mean frequency, and can lie far from the usual one, which rests on the sound waves.", "The dispersion's lines are in the reciprocal axes of the conventional cell, and run from Γ up to the wave that doubles the primitive cell. A point with * is interpolated, which is least sure for the lowest branches, and can make a real mode imaginary."], "caution": "Some of these results are doubtful; see the notes after them.", "values": {"has_imaginary_modes": false, "highest_frequency_cm-1": 680, "optical_frequencies_at_gamma_cm-1": [122, 122, 122, 135, 135, 135, 182, 182, 182, 392, 392, 392], "frequencies_at_zone_boundary_cm-1": {"M": [74, 91, 91, 117, 117, 154, 158, 160, 188, 191, 191, 279, 358, 659, 659], "R": [91, 91, 91, 122, 122, 122, 170, 170, 182, 182, 182, 318, 680, 680, 680], "X": [99, 99, 100, 102, 102, 132, 142, 142, 185, 185, 214, 239, 381, 381, 664]}, "dispersion_cm-1": {"(ζ, 0, 0)": {"ζ = 0": [0, 0, 0, 122, 122, 122, 135, 135, 135, 183, 183, 183, 392, 392, 392], "ζ = 1/8*": [33, 33, 57, 126, 126, 131, 134, 134, 152, 183, 183, 190, 394, 394, 442], "ζ = 1/4*": [60, 60, 97, 119, 126, 126, 137, 137, 184, 184, 189, 209, 393, 393, 547], "ζ = 3/8*": [82, 82, 106, 116, 116, 123, 141, 141, 184, 184, 208, 230, 386, 386, 633], "ζ = 1/2": [99, 99, 100, 102, 102, 132, 142, 142, 185, 185, 214, 239, 381, 381, 664]}, "(ζ, ζ, 0)": {"ζ = 0": [0, 0, 0, 122, 122, 122, 135, 135, 135, 183, 183, 183, 392, 392, 392], "ζ = 1/8*": [39, 46, 80, 129, 130, 131, 133, 147, 162, 183, 186, 193, 395, 436, 451], "ζ = 1/4*": [61, 81, 112, 115, 127, 130, 146, 164, 186, 190, 203, 222, 391, 537, 561], "ζ = 3/8*": [73, 94, 101, 106, 120, 153, 154, 162, 188, 191, 197, 263, 371, 626, 636], "ζ = 1/2": [74, 91, 91, 117, 117, 154, 158, 160, 188, 191, 191, 279, 358, 659, 659]}, "(ζ, ζ, ζ)": {"ζ = 0": [0, 0, 0, 122, 122, 122, 135, 135, 135, 183, 183, 183, 392, 392, 392], "ζ = 1/8*": [49, 49, 94, 127, 129, 129, 150, 150, 171, 185, 185, 196, 437, 437, 461], "ζ = 1/4": [78, 78, 110, 119, 119, 136, 171, 171, 186, 186, 198, 249, 541, 541, 579], "ζ = 3/8*": [89, 89, 96, 120, 120, 136, 171, 171, 183, 183, 188, 300, 640, 640, 656], "ζ = 1/2": [91, 91, 91, 122, 122, 122, 170, 170, 182, 182, 182, 318, 680, 680, 680]}}, "density_of_states": {"bin_width_cm-1": 40, "percent_of_modes": [0, 5, 25, 15, 26, 5, 3, 1, 0, 2, 2, 2, 2, 2, 2, 3, 5]}, "mean_frequency_cm-1": 226, "mean_frequency_by_element_cm-1": {"Sc": 187, "Rh": 141, "C": 520}, "debye_temperature_of_the_mean_frequency_K": 434, "widest_gap_cm-1": 40, "branch_groups": [{"branches": 12, "range_cm-1": [0, 318], "kinetic_energy_percent": {"Rh": 73, "Sc": 25}}, {"branches": 3, "range_cm-1": [358, 680], "kinetic_energy_percent": {"C": 93}}], "zero_point_energy_meV_per_atom": 42.0, "vibrational_free_energy_meV_per_atom": {"50 K": 42, "100 K": 38, "200 K": 22, "298 K": -5, "600 K": -126, "1000 K": -345}, "vibrational_entropy_J_per_K_mol_atoms": {"50 K": 2.7, "100 K": 9.8, "200 K": 21.6, "298 K": 29.9, "600 K": 46.2, "1000 K": 58.6}, "isochoric_heat_capacity_J_per_K_mol_atoms": {"50 K": 6.4, "100 K": 14.0, "200 K": 19.7, "298 K": 22.0, "600 K": 24.1, "1000 K": 24.6}, "isochoric_specific_heat_at_298_K_J_per_g_K": 0.301, "mean_on_site_force_constant_N_per_m": {"Sc": 96, "Rh": 149, "C": 204}, "rms_displacement_along_one_axis_at_298_K_Å": {"Sc": 0.077, "Rh": 0.076, "C": 0.07}, "rms_displacement_along_one_axis_at_0_K_Å": {"Sc": 0.046, "Rh": 0.037, "C": 0.056}}, "structure": {"cell": {"a": 4.069}, "sites": [["Sc", "1a", 0, 0, 0], ["Rh", "3c", 0, 0.5, 0.5], ["C", "1b", 0.5, 0.5, 0.5]], "relaxed_in": "r²SCAN", "starting_structure": "a calculated one from the Materials Project"}, "ground_state": {"method": "r²SCAN", "program": "dft", "energy_above_hull_meV_per_atom": 75, "magnetic_order": "none"}, "notes_on_the_results": {"notes": ["The zone's boundary is listed only where a wave doubles the cell. The softest mode there has 100% of its kinetic energy on Rh. Rh moves furthest.", "It's calculated as a metal, without LO–TO splitting, so if the real crystal has a gap, the top of each band of modes may be too low."]}, "run_times": {"this_property": ["r²SCAN single point (5 atoms, 12×12×12 k-mesh): 9 s on 4 vCPUs (AMD EPYC).", "r²SCAN single point, 11 runs: from 16 s (5 atoms, 12×12×12 k-mesh) to 88 s (20 atoms, 432 k-points) on 16 vCPUs (AMD EPYC), summing to 6.8 min.", "phonopy, phonon spectrum and thermal properties from given force constants (5 atoms): 1 s on 4 vCPUs (AMD EPYC).", "phonopy, phonon density of states from given force constants (5 atoms): 2 s on 4 vCPUs (AMD EPYC).", "phonopy, phonon dispersion from given force constants (5 atoms): 1 s on 4 vCPUs (AMD EPYC).", "Together these used 1.8 vCPU-hours."]}}